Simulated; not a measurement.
{"formula": "BaLaZnNbO6", "space_group": "P1", "property": "lattice thermal conductivity", "of": {"temperature_K": 300}, "method": {"name": "the phonons' Boltzmann equation with three-phonon, four-phonon and isotope scattering, and wave-like tunnelling between branches, on forces from r²SCAN", "program": "The DFT code, phono3py 4.13 and FourPhonon 1.3, with our own scripts for the force constants", "known_error": "In our test of r²SCAN near 300 K on 7 crystals with such strongly damped phonons, it was typically a factor of 1.4 from the measured value, and mostly too low."}, "notes": ["The crystal is taken as perfectly ordered, and any mixing of its elements on one kind of site, as in a solid solution, would usually lower the conductivity, and greatly if their masses differ widely.", "The conductivity is a mean over directions, for the perfect lattice as it is at 0 K, whether or not that survives to this temperature.", "The force constants were fitted to the forces in 296 randomly displaced supercells, with Born charges found by perturbation theory with r²SCAN.", "The strongest bonds set the cubic forces' share, which says little of a loosely held atom.", "The carriers' medians are weighted by the heat that each mode carries, and that of the free path needn't be the product of the other two. These medians follow whichever modes still carry the heat, so more scattering can raise them.", "Branches are counted from the lowest at each wavevector.", "The phonons' mesh has 1,089 wavevectors, and a listed mode's share of the heat is that of all its equivalent wavevectors together. The modes nearest Γ also stand for the longer waves that the mesh misses, so their shares, and those of the lowest frequencies, depend on the mesh.", "Tunnelling between branches is in the conductivity, and is left out of the shares of the heat and of the medians.", "An element's sites are numbered in the order in which the structure lists them.", "Wavevectors q are in the reciprocal axes of the conventional cell.", "The remaining notes are on the crystal's structure and ground state.", "In a wide-gap oxide of Ti, V, Nb, Ta, Mo or W, the gap in r²SCAN is typically 0 to 15% below the measured edge of absorption, by our tests."], "caution": "Some of these results are doubtful; see the notes after them.", "structure": {"cell": {"a": 5.718, "b": 5.698, "c": 5.699, "alpha": 90.37, "beta": 119.58, "gamma": 119.59}, "sites": [["Ba", "1a", 0, 0, 0], ["La", "1a", 0.0017, 0.5115, 0.4882], ["Zn", "1a", 0.501, 0.252, 0.7488], ["Nb", "1a", 0.5011, 0.7489, 0.2511], ["O", "1a", 0.0156, 0.5226, 0.0445], ["O", "1a", 0.464, 0.537, 0.5268], ["O", "1a", 0.4663, 0.9262, 0.951], ["O", "1a", 0.5001, 0.4632, 0.0548], ["O", "1a", 0.5777, 0.079, 0.4828], ["O", "1a", 0.9879, 0.955, 0.4862]], "relaxed_in": "r²SCAN", "starting_structure": "a calculated one from the Alexandria database"}, "values": {"conductivity_W_per_m_K": 2.0, "conductivity_by_axis_W_per_m_K": {"a": 2.1, "b": 1.9, "c": 2.0}, "principal_conductivities_W_per_m_K": [1.8, 2.0, 2.1], "isotopically_pure_conductivity_W_per_m_K": 2.0, "conductivity_in_100_nm_grains_W_per_m_K": 1.6, "conductivity_by_axis_within_one_100_nm_grain_W_per_m_K": {"a": 1.7, "b": 1.6, "c": 1.6}, "frequency_below_which_heat_is_carried_in_100_nm_grains_cm-1": {"50%": 62, "90%": 299}, "percent_of_heat_by_the_lowest_three_branches_in_100_nm_grains": 68, "lattice_thermal_diffusivity_mm2_per_s": 0.77, "isochoric_heat_capacity_MJ_per_m3_K": 2.58, "heat_carriers": {"median_free_path_nm": 20, "median_speed_km_per_s": 2.9, "median_lifetime_ps": 5.8, "percent_of_heat_capacity_that_carries_half_the_heat": 0.31}, "frequency_below_which_heat_is_carried_cm-1": {"50%": 48, "90%": 226}, "percent_of_heat_by_frequency_cm-1": {"0 to 50": 51, "50 to 100": 26, "100 to 150": 6, "150 to 200": 6, "200 to 250": 2, "250 to 300": 2, "300 to 350": 2, "350 to 400": 2, "over 400": 4}, "percent_of_heat_by_branch": {"1": 16, "2": 29, "3": 31, "4": 1, "5": 1, "6": 2, "7 to 30": 20}, "modes_that_carry_the_most_heat": [{"branch": 3, "at": "q = (0, 0, 1/11)", "equivalent_wavevectors": 2, "frequency_cm-1": 39, "speed_km_per_s": 5.8, "lifetime_ps": 21, "percent_of_heat": 4.6}, {"branch": 3, "at": "q = (1/9, 0, −1/11)", "equivalent_wavevectors": 2, "frequency_cm-1": 48, "speed_km_per_s": 6.0, "lifetime_ps": 16, "percent_of_heat": 4.3}, {"branch": 3, "at": "q = (1/9, −1/11, 0)", "equivalent_wavevectors": 2, "frequency_cm-1": 46, "speed_km_per_s": 5.8, "lifetime_ps": 15, "percent_of_heat": 3.7}, {"branch": 3, "at": "q = (0, 1/11, 0)", "equivalent_wavevectors": 2, "frequency_cm-1": 39, "speed_km_per_s": 5.8, "lifetime_ps": 16, "percent_of_heat": 3.5}, {"branch": 2, "at": "q = (0, 1/11, −1/11)", "equivalent_wavevectors": 2, "frequency_cm-1": 27, "speed_km_per_s": 3.5, "lifetime_ps": 41, "percent_of_heat": 3.2}, {"branch": 2, "at": "q = (−1/9, 1/11, 1/11)", "equivalent_wavevectors": 2, "frequency_cm-1": 27, "speed_km_per_s": 3.4, "lifetime_ps": 33, "percent_of_heat": 2.5}, {"branch": 3, "at": "q = (−1/9, 1/11, 1/11)", "equivalent_wavevectors": 2, "frequency_cm-1": 43, "speed_km_per_s": 5.5, "lifetime_ps": 8.2, "percent_of_heat": 1.7}, {"branch": 1, "at": "q = (0, 1/11, −1/11)", "equivalent_wavevectors": 2, "frequency_cm-1": 24, "speed_km_per_s": 3.1, "lifetime_ps": 26, "percent_of_heat": 1.7}], "heat_capacity_weighted_anharmonic_linewidth_percent_of_frequency": 5.4, "cubic_forces_at_classical_thermal_displacements_percent_of_harmonic": 15, "four_phonon_percent_of_heat_carrying_phonons_scattering": 8, "tunnelling_percent_of_conductivity": 24}, "ground_state": {"method": "r²SCAN", "program": "dft", "energy_above_hull_meV_per_atom": 42, "magnetic_order": "none"}, "notes_on_the_results": {"notes": ["The direction of the lowest principal value lies 28° from the normal to a and c.", "The conductivity would be 7% higher without four-phonon scattering, and 1% lower in the relaxation-time approximation.", "Our own correction for the longest sound waves, which phono3py's mesh samples poorly, gives 14% of the conductivity.", "The grains' walls are taken to scatter every phonon. The conductivity in grains includes 0.48 W/(m K) of tunnelling, which was calculated again with the walls' scattering added to the modes' widths. The values by axis within one grain include tunnelling.", "Tunnelling isn't calculated again for the mean values without four-phonon scattering and with one isotope of each element, but is held at 0.48 W/(m K).", "By the fitted force constants, the lowest optical mode at Γ is 93 cm⁻¹, with 71% of its kinetic energy on O (25% on O1 and 15% on O6) and 24% on La; and the lowest mode of the waves that double the cell, at q = (1/2, 1/2, 1/2), is 48 cm⁻¹, with 67% of its kinetic energy on La and 25% on O. A mode can be low because its atoms are heavy, so these shares needn't show which atom is held most loosely.", "At 300 K its phonons are strongly damped. Heat then also shifts their frequencies, which is left out, and can change the value by a third or more.", "A separate calculation of its harmonic spectrum, by frozen waves, found no imaginary mode at its own wavevectors."]}, "run_times": {"this_property": ["Drawing of randomly displaced supercells: 2 s on 4 vCPUs (Intel Xeon).", "r²SCAN single point, 246 runs: from 7 s (30 atoms, 9 k-points) to 24 s (50 atoms, 2×2×2 k-mesh) on 4 vCPUs (AMD EPYC), summing to 56 min.", "r²SCAN single point, 54 runs (50 atoms): from 6 s to 11 s (both of those: 9 k-points) on 16 vCPUs, summing to 7.7 min.", "r²SCAN DFPT permittivity and Born charges with their ground state (10 atoms, 4×4×4 k-mesh, further k-points of its own for the field's response): 15 s on 16 vCPUs (AMD EPYC).", "phono3py and FourPhonon, phonon Boltzmann transport with three-phonon scattering and randomly sampled four-phonon processes, after a fit of force constants to given forces (10 atoms, 1,089 three-phonon q-points): 18 min on 16 vCPUs (AMD EPYC).", "Together these used 11 vCPU-hours."]}}